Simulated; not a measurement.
{"formula": "Tm(SeO3)Cl", "space_group": "Pnma", "property": "phonon spectrum", "method": {"name": "harmonic phonons by finite displacements in r²SCAN", "program": "Our DFT code for the forces and phonopy 4.13 for the interpolation, with our own scripts for the force constants and sums", "known_error": "In our tests of r²SCAN on insulators without moments, the highest optical frequency at Γ, without any longitudinal shift, was typically 1.3% from the measured one (91 crystals) and the entropy at 298 K 1.2% (62), with nine in ten within about 6 and 4%, but one soft polar mode was 30% too low."}, "notes": ["The force constants are from frozen waves at 8 distinct wavevectors, on a superlattice that is at least 13 Å across.", "The LO–TO splitting is from Born charges and ε∞ found by perturbation theory in our DFT code with r²SCAN.", "The optical frequencies at Γ are without the shift of the longitudinal modes.", "The sums over the modes are given whether or not the crystal survives to each temperature, and leave out anharmonicity and thermal expansion.", "The sums also lack the part of the 4f electrons that are held in the core.", "An instability between the calculated wavevectors could be missed, as could a weak one to a uniform strain.", "The Debye temperature is that of a Debye spectrum with the same mean frequency, and can lie far from the usual one, which rests on the sound waves.", "The dispersion's lines are in the reciprocal axes of the conventional cell, and run from Γ up to the wave that doubles the primitive cell. A point with * is interpolated, which is least sure for the lowest branches, and can make a real mode imaginary. At ζ = 0 the longitudinal modes have their shift for that direction.", "Wavevectors q are in the reciprocal axes of the conventional cell.", "Our tests of these vibrations against measurement had no crystal with a partly filled 4f shell in the core.", "The remaining notes are on the crystal's structure and ground state.", "Tm is calculated as trivalent, with its 4f electrons held in the core, so their moment and levels are left out. Its PAW file is pslibrary's, regenerated with an added f projector that was set by agreement with VASP.", "Tm's empty 4f level may really lie below the conduction band, and narrow the gap.", "The gap in r²SCAN is usually too narrow, unless a real 4f level lies inside it."], "structure": {"cell": {"a": 7.228, "b": 6.831, "c": 8.676}, "sites": [["Tm", "4c", 0.1002, 0.25, 0.0386], ["Se", "4c", 0.2103, 0.25, 0.6335], ["Cl", "4c", 0.4317, 0.25, 0.1861], ["O", "4c", 0.2496, 0.25, 0.8234], ["O", "8d", 0.1391, 0.5715, 0.0694]], "relaxed_in": "r²SCAN", "starting_structure": "a calculated one from the Materials Project"}, "values": {"has_imaginary_modes": false, "highest_frequency_cm-1": 913, "optical_frequencies_at_gamma_cm-1": [45, 63, 68, 68, 73, 79, 81, 87, 88, 88, 97, 103, 105, 105, 108, 108, 111, 114, 126, 143, 143, 146, 147, 147, 153, 162, 183, 186, 191, 196, 204, 205, 216, 219, 232, 234, 243, 244, 248, 252, 259, 289, 303, 307, 315, 339, 344, 356, 359, 426, 436, 444, 447, 508, 524, 526, 537, 657, 658, 713, 716, 740, 771, 791, 842, 865, 876, 881, 882], "highest_longitudinal_frequency_at_gamma_cm-1": 913, "frequencies_at_zone_boundary_cm-1": {"q = (1/2, 0, 0)": [29, 29, 49, 49, 59, 59, 75, 75, 78, 78, 84, 84, 100, 100, 101, 101, 113, 113, 123, 123, 126, 126, 135, 135, 142, 142, 152, 152, 172, 172, 191, 191, 193, 193, 218, 218, 227, 227, 238, 238, 245, 245, 266, 266, 297, 297, 312, 312, 339, 339, 358, 358, 438, 438, 450, 450, 514, 514, 551, 551, 658, 658, 714, 714, 753, 753, 826, 826, 872, 872, 880, 880], "q = (1/2, 0, 1/2)": [32, 32, 37, 37, 76, 76, 78, 78, 83, 83, 85, 85, 89, 89, 104, 104, 108, 108, 110, 110, 130, 130, 135, 135, 152, 152, 153, 153, 168, 168, 192, 192, 194, 194, 210, 210, 231, 231, 240, 240, 252, 252, 252, 252, 305, 305, 305, 305, 340, 340, 357, 357, 441, 441, 445, 445, 519, 519, 535, 535, 658, 658, 714, 714, 767, 767, 819, 819, 878, 878, 883, 883], "q = (0, 0, 1/2)": [34, 34, 50, 50, 70, 70, 78, 78, 84, 84, 87, 87, 94, 94, 100, 100, 105, 105, 110, 110, 122, 122, 136, 136, 146, 146, 146, 146, 169, 169, 193, 193, 195, 195, 211, 211, 233, 233, 245, 245, 254, 254, 269, 269, 295, 295, 314, 314, 339, 339, 358, 358, 430, 430, 446, 446, 514, 514, 536, 536, 658, 658, 714, 714, 775, 775, 820, 820, 876, 876, 901, 901], "q = (0, 1/2, 0)": [47, 47, 48, 48, 60, 60, 77, 77, 89, 89, 98, 98, 105, 105, 112, 112, 112, 112, 130, 130, 130, 130, 139, 139, 144, 144, 147, 147, 159, 159, 172, 172, 216, 216, 217, 217, 227, 227, 227, 227, 244, 244, 248, 248, 298, 298, 317, 317, 355, 355, 363, 363, 431, 431, 445, 445, 510, 510, 526, 526, 699, 699, 753, 753, 781, 781, 795, 795, 870, 870, 878, 878], "q = (0, 1/2, 1/2)": [47, 47, 60, 60, 71, 71, 80, 80, 92, 92, 93, 93, 96, 96, 111, 111, 115, 115, 127, 127, 129, 129, 135, 135, 152, 152, 156, 156, 159, 159, 164, 164, 205, 205, 220, 220, 227, 227, 237, 237, 247, 247, 247, 247, 302, 302, 316, 316, 356, 356, 362, 362, 428, 428, 446, 446, 510, 510, 526, 526, 704, 704, 734, 734, 768, 768, 806, 806, 870, 870, 893, 893], "q = (1/2, 1/2, 1/2)": [57, 57, 57, 57, 70, 70, 70, 70, 97, 97, 97, 97, 103, 103, 103, 103, 126, 126, 126, 126, 139, 139, 139, 139, 142, 142, 142, 142, 169, 169, 169, 169, 215, 215, 215, 215, 227, 227, 227, 227, 244, 244, 244, 244, 309, 309, 309, 309, 358, 358, 358, 358, 441, 441, 441, 441, 518, 518, 518, 518, 714, 714, 714, 714, 790, 790, 790, 790, 878, 878, 878, 878], "q = (1/2, 1/2, 0)": [61, 61, 61, 61, 67, 67, 67, 67, 96, 96, 96, 96, 115, 115, 115, 115, 123, 123, 123, 123, 129, 129, 129, 129, 148, 148, 148, 148, 164, 164, 164, 164, 215, 215, 215, 215, 228, 228, 228, 228, 245, 245, 245, 245, 308, 308, 308, 308, 358, 358, 358, 358, 442, 442, 442, 442, 519, 519, 519, 519, 716, 716, 716, 716, 790, 790, 790, 790, 873, 873, 873, 873]}, "dispersion_cm-1": {"(ζ, 0, 0)": {"ζ = 0": [0, 0, 0, 45, 63, 68, 68, 73, 79, 81, 87, 88, 97, 99, 103, 105, 105, 108, 109, 111, 114, 126, 143, 143, 146, 147, 147, 154, 162, 183, 186, 191, 196, 205, 216, 219, 223, 234, 235, 243, 244, 248, 259, 271, 289, 303, 307, 315, 339, 344, 356, 359, 426, 444, 447, 457, 508, 526, 537, 563, 657, 658, 713, 716, 740, 771, 810, 842, 866, 876, 881, 882], "ζ = 1/4*": [14, 31, 32, 41, 64, 64, 69, 74, 76, 83, 86, 88, 92, 98, 102, 106, 107, 116, 117, 118, 119, 122, 140, 141, 145, 148, 149, 150, 162, 185, 186, 187, 194, 202, 217, 221, 221, 233, 235, 244, 244, 244, 262, 269, 291, 304, 307, 315, 338, 342, 357, 359, 430, 443, 447, 455, 510, 521, 542, 559, 657, 658, 713, 715, 743, 765, 815, 837, 867, 878, 879, 881], "ζ = 1/2": [29, 29, 49, 49, 59, 59, 75, 75, 78, 78, 84, 84, 100, 100, 101, 101, 113, 113, 123, 123, 126, 126, 135, 135, 142, 142, 152, 152, 172, 172, 191, 191, 193, 193, 218, 218, 227, 227, 238, 238, 245, 245, 266, 266, 297, 297, 312, 312, 339, 339, 358, 358, 438, 438, 450, 450, 514, 514, 551, 551, 658, 658, 714, 714, 753, 753, 826, 826, 872, 872, 880, 880]}, "(0, ζ, 0)": {"ζ = 0": [0, 0, 0, 45, 63, 68, 68, 73, 79, 81, 87, 88, 88, 97, 103, 105, 108, 108, 111, 114, 122, 126, 143, 143, 146, 147, 147, 153, 178, 183, 186, 191, 196, 204, 205, 216, 219, 232, 234, 243, 244, 248, 252, 259, 289, 303, 307, 325, 339, 356, 359, 360, 426, 436, 444, 447, 508, 524, 526, 537, 658, 713, 716, 740, 768, 771, 791, 842, 865, 876, 881, 882], "ζ = 1/4*": [20, 26, 57, 60, 66, 67, 70, 76, 82, 83, 88, 90, 93, 105, 105, 107, 112, 113, 113, 117, 127, 130, 134, 141, 142, 143, 155, 159, 166, 174, 178, 180, 205, 210, 211, 219, 222, 230, 231, 239, 243, 245, 248, 254, 292, 302, 311, 322, 345, 359, 359, 362, 427, 435, 444, 446, 508, 518, 526, 532, 672, 715, 729, 754, 767, 772, 788, 830, 865, 876, 878, 880], "ζ = 1/2": [47, 47, 48, 48, 60, 60, 77, 77, 89, 89, 98, 98, 105, 105, 112, 112, 112, 112, 130, 130, 130, 130, 139, 139, 144, 144, 147, 147, 159, 159, 172, 172, 216, 216, 217, 217, 227, 227, 227, 227, 244, 244, 248, 248, 298, 298, 317, 317, 355, 355, 363, 363, 431, 431, 445, 445, 510, 510, 526, 526, 699, 699, 753, 753, 781, 781, 795, 795, 870, 870, 878, 878]}, "(0, 0, ζ)": {"ζ = 0": [0, 0, 0, 45, 63, 68, 71, 73, 79, 81, 87, 88, 88, 97, 103, 105, 105, 108, 108, 113, 114, 126, 143, 145, 146, 147, 147, 153, 162, 183, 186, 191, 196, 204, 205, 217, 232, 234, 243, 244, 248, 252, 259, 286, 289, 303, 307, 315, 339, 344, 356, 359, 426, 436, 446, 447, 508, 524, 526, 544, 657, 658, 713, 716, 771, 791, 797, 842, 865, 881, 882, 913], "ζ = 1/4*": [19, 27, 42, 45, 63, 72, 76, 77, 78, 83, 84, 87, 90, 97, 97, 98, 103, 106, 109, 121, 124, 130, 132, 137, 140, 147, 151, 151, 164, 179, 185, 194, 195, 202, 206, 215, 232, 234, 244, 244, 249, 257, 258, 281, 290, 301, 310, 315, 338, 342, 356, 359, 427, 434, 446, 447, 510, 520, 530, 541, 657, 658, 713, 715, 771, 785, 805, 835, 870, 880, 888, 910], "ζ = 1/2": [34, 34, 50, 50, 70, 70, 78, 78, 84, 84, 87, 87, 94, 94, 100, 100, 105, 105, 110, 110, 122, 122, 136, 136, 146, 146, 146, 146, 169, 169, 193, 193, 195, 195, 211, 211, 233, 233, 245, 245, 254, 254, 269, 269, 295, 295, 314, 314, 339, 339, 358, 358, 430, 430, 446, 446, 514, 514, 536, 536, 658, 658, 714, 714, 775, 775, 820, 820, 876, 876, 901, 901]}}, "density_of_states": {"bin_width_cm-1": 50, "percent_of_modes": [3, 16, 18, 9, 14, 3, 6, 4, 5, 0, 6, 0, 0, 2, 4, 3, 2, 5, 0]}, "mean_frequency_cm-1": 309, "mean_frequency_by_element_cm-1": {"Tm": 132, "Se": 260, "Cl": 149, "O": 439}, "debye_temperature_of_the_mean_frequency_K": 594, "widest_gap_cm-1": 94, "branch_groups": [{"branches": 48, "range_cm-1": [0, 325], "kinetic_energy_percent": {"O": 32, "Cl": 25, "Tm": 25, "Se": 19}}, {"branches": 4, "range_cm-1": [338, 364], "kinetic_energy_percent": {"O": 92}}, {"branches": 4, "range_cm-1": [426, 457], "kinetic_energy_percent": {"O": 78, "Se": 20}}, {"branches": 4, "range_cm-1": [508, 563], "kinetic_energy_percent": {"O": 84, "Se": 15}}, {"branches": 8, "range_cm-1": [657, 842], "kinetic_energy_percent": {"O": 87, "Se": 12}}, {"branches": 4, "range_cm-1": [865, 913], "kinetic_energy_percent": {"O": 91}}], "zero_point_energy_meV_per_atom": 57.5, "vibrational_free_energy_meV_per_atom": {"50 K": 57, "100 K": 54, "200 K": 39, "298 K": 16, "600 K": -92, "1000 K": -292}, "vibrational_entropy_J_per_K_mol_atoms": {"50 K": 3.0, "100 K": 8.9, "200 K": 18.8, "298 K": 26.3, "600 K": 41.6, "1000 K": 53.7}, "isochoric_heat_capacity_J_per_K_mol_atoms": {"50 K": 5.6, "100 K": 11.4, "200 K": 17.1, "298 K": 20.0, "600 K": 23.3, "1000 K": 24.3}, "isochoric_specific_heat_at_298_K_J_per_g_K": 0.362, "mean_on_site_force_constant_N_per_m": {"Tm": 226, "Se": 549, "Cl": 58, "O": 246}, "rms_displacement_along_one_axis_at_298_K_Å": {"Tm": 0.085, "Se": 0.094, "Cl": 0.139, "O": 0.12}, "rms_displacement_along_one_axis_at_0_K_Å": {"Tm": 0.032, "Se": 0.04, "Cl": 0.064, "O": 0.064}, "rms_displacement_by_axis_at_298_K_Å": {"Tm": {"a": 0.097, "b": 0.076, "c": 0.079}, "Se": {"a": 0.092, "b": 0.094, "c": 0.095}, "Cl": {"a": 0.124, "b": 0.173, "c": 0.115}, "O": {"a": 0.131, "b": 0.107, "c": 0.12}}}, "ground_state": {"method": "r²SCAN", "program": "our DFT code", "energy_above_hull_meV_per_atom": 0, "magnetic_order_without_4f_moments": "none"}, "notes_on_the_results": {"notes": ["The zone's boundary is listed only where a wave doubles the cell. The softest mode there has 51% of its kinetic energy on Tm, 25% on Se, 14% on O and 10% on Cl, and moves the atoms mostly along b."]}, "run_times": {"this_property": ["Our DFT code, r²SCAN single point (24 atoms, 32 k-points): 27 s on 4 vCPUs (AMD EPYC).", "Our DFT code, r²SCAN single point, 91 runs: from 7 s (24 atoms, 32 k-points) to 40 s (48 atoms, 16 k-points) on 16 vCPUs (AMD EPYC), summing to 32 min.", "Our DFT code, r²SCAN DFPT permittivity and Born charges with their ground state (24 atoms, 24 k-points, 96-point k-mesh for the field's response in a reduced basis): 3.2 min on 16 vCPUs (AMD EPYC).", "phonopy, phonon spectrum and thermal properties from given force constants (24 atoms): 4 s on 4 vCPUs (AMD EPYC).", "phonopy, phonon density of states from given force constants (24 atoms): 3 s on 4 vCPUs (AMD EPYC).", "phonopy, phonon dispersion from given force constants (24 atoms): 2 s on 4 vCPUs (AMD EPYC).", "Together these used 9.4 vCPU-hours."]}}